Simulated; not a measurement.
{"formula": "ErCo(CN)6", "space_group": "P6_3/mmc", "property": "band gap under pressure", "method": {"name": "r²SCAN, from cells of slightly less and more volume with the shape and atoms relaxed, at 0 K", "program": "our DFT code", "known_error": "In our tests of r²SCAN on nine mostly stiff crystals without moments, the gap's dE/d ln V was on average 1.0 eV from the measured one and its dE/dP 7 meV per GPa, though a soft crystal's error per GPa can be many times that; none of those tests used our PAW files with 4f in the core."}, "notes": ["With 4f held in the core, the band edges are those of the other electrons, and the real crystal may have a 4f level between them.", "The remaining notes are on the crystal's structure and ground state.", "Er is calculated as trivalent, with its 4f electrons held in the core, so their moment and levels are left out. Its PAW file is pslibrary's, regenerated with an added f projector that was set by agreement with VASP.", "The gap in r²SCAN is usually too narrow, but the 4f levels that are left out, above all Pr's and Tb's, can really lie inside a wide gap, and make the real one narrower still.", "r²SCAN puts the magnetic metals Cr, Fe and Co too low in energy beside many of their compounds, so this crystal's energy above the hull may be too high."], "caution": "Some of these results are doubtful; see the notes after them.", "values": {"gap_slope_with_pressure_meV_per_GPa": 16.0, "gap_slope_with_log_volume_eV": -0.92, "least_direct_gap_slope_with_log_volume_eV": null, "hydrostatic_bulk_modulus_GPa": 57.8}, "structure": {"cell": {"a": 7.368, "c": 12.926}, "sites": [["Er", "2c", "1/3", "2/3", 0.25], ["Co", "2a", 0, 0, 0], ["C", "12k", 0.119, 0.238, 0.0838], ["N", "12k", 0.1921, 0.3842, 0.1369]], "relaxed_in": "r²SCAN", "starting_structure": "a measured one from the Crystallography Open Database"}, "ground_state": {"method": "r²SCAN", "program": "our DFT code", "energy_above_hull_meV_per_atom": 234, "band_gap_eV": 4.77, "magnetic_order_without_4f_moments": "none"}, "notes_on_the_results": {"notes": ["With 2% less and more volume (steps of 0.02 in ln V), and the shape and atoms relaxed, the pressure changes by +1.20 and −1.11 GPa, which is a bulk modulus of 57.8 GPa. Each 1% of volume changes a by 0.50% and c by 0.00%.", "The r²SCAN gap changes by +17 meV when squeezed and by −20 meV when stretched, so dE/d ln V is −0.92 eV and dE/dP is 16.0 meV per GPa.", "The least direct gap changes by +79 meV when squeezed and by −109 meV when stretched. Those make no single slope. The squeezed side alone gives a dE/d ln V of −3.95 eV and the stretched side −5.47, and neither counts as a result.", "A slope of under 1 eV in the volume is within the method's error, so even its sign is unsure."]}, "run_times": {"this_property": ["Our DFT code, r²SCAN relaxation in a fixed cell, 7 runs (28 atoms, 75 k-points): from 11 s (1 step) to 25 s (4 steps) on 16 vCPUs (AMD EPYC), summing to 1.8 min.", "Our DFT code, r²SCAN single point with band energies, 3 runs (28 atoms, bands at 25 k-points): from 9 s (32 k-points) to 10 s (18 k-points) on 16 vCPUs (AMD EPYC), summing to 29 s.", "Together these used 36 vCPU-minutes."]}}